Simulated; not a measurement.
{"formula": "NdGa2Al2", "space_group": "I4/mmm", "property": "plasma frequency and Fermi velocity", "method": {"name": "r²SCAN", "program": "Our DFT code and BoltzTraP2 26.3.1", "known_error": "In our tests on 28 metals, its plasma frequencies missed the measured ones by 13% in the median and were mostly too high, most of all in the magnets Fe and FeSn, at 1.7 and 2.6 times the measured."}, "notes": ["BoltzTraP2 interpolated the bands from 525 irreducible k-points. The sums over the Fermi surface are at 300 K, without spin–orbit coupling. The plasma frequency is Drude's, unscreened. All electrons are taken to have one mean free path λ, which isn't calculated. Correlations that make electrons heavier are left out.", "The remaining notes are on the crystal's structure and ground state.", "Nd is calculated as trivalent, with its 4f electrons held in the core, so their moment and levels are left out. Its PAW file is pslibrary's, regenerated with an added f projector that was set by agreement with VASP."], "values": {"plasma_frequency_eV": 5.47, "rms_fermi_velocity_1e5_m_per_s": 7.38, "resistivity_times_mean_free_path_1e-16_ohm_m2": 13.1, "lowest_plasma_frequency_eV": 4.91, "highest_plasma_frequency_eV": 6.45, "resistivity_times_mean_free_path_along_best_axis_1e-16_ohm_m2": 9.83, "resistivity_times_mean_free_path_along_worst_axis_1e-16_ohm_m2": 15.7}, "structure": {"cell": {"a": 4.195, "c": 11.138}, "sites": [["Nd", "2a", 0, 0, 0], ["Ga", "4e", 0, 0, 0.3884], ["Al", "4d", 0, 0.5, 0.25]], "relaxed_in": "r²SCAN", "starting_structure": "a calculated one from the Materials Project"}, "ground_state": {"method": "r²SCAN", "program": "our DFT code", "energy_above_hull_meV_per_atom": 4, "magnetic_order_without_4f_moments": "none"}, "notes_on_the_results": {"notes": ["The plasma frequency is 4.91 eV in the ab plane and 6.45 along c, with a root mean square of 5.47. On their own k-mesh, these sums have 0.41 states per eV and atom at the Fermi level.", "The resistivity times λ is 15.7 × 10⁻¹⁶ Ω m² in the ab plane and 9.83 along c, with a harmonic mean of 13.1."]}, "run_times": {"this_property": ["Our DFT code, r²SCAN single point with band energies, 4 runs (5 atoms, 512 k-points): from 9 s (bands at 89 k-points) to 18 s (bands at 320 k-points) on 4 vCPUs (AMD EPYC), summing to 57 s.", "Our DFT code, r²SCAN single point with band energies (5 atoms, 512 k-points, bands at 525 k-points): 6 s on 16 vCPUs (AMD EPYC).", "BoltzTraP2, band interpolation and Boltzmann transport, 3 runs (5 atoms, 4 bands): from 12 s (89 irreducible k-points) to 14 s (525 irreducible k-points) on 4 vCPUs (AMD EPYC), summing to 39 s.", "Together these used 8.0 vCPU-minutes."]}}